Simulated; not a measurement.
{"formula": "ZrNb2Sn", "space_group": "Cmcm", "property": "relaxed structure and formation energy", "method": {"name": "r²SCAN", "program": "dft", "known_error": "On alloys and other crystals with few anions or none in our tests, it missed measured formation enthalpies by 0.05 eV per atom and volumes by 1.5% on average. Its competing phases and elements may have used any of our builds. Put on one zero, their energies agreed within 0.13 meV per atom in nine of ten, but about one magnetic run in fifty ended in another state."}, "notes": ["A learned potential took the relaxation's first steps, and DFT finished it. No distortion of lower symmetry was looked for, except any that an order of spins or orbitals brings, so the crystal may be unstable against one.", "The values with spin–orbit coupling rest on a further run, with no atom moved. All the others leave it out.", "The hull is built from a list of measured and predicted phases of these elements, in the same method. Most of those were relaxed by a learned potential and then loosely by DFT, which in a few left the potential's cell as it was.", "In our tests the cohesive energies of 22 transition metals missed by 0.4 eV per atom on average, and a compound carries its elements' errors in proportion.", "The states at the Fermi level are averaged over about 0.1 eV.", "A label such as Nb1 counts that element's sites, in the structure's order.", "The formation energy is relative to ω-Zr (lower in r²SCAN than its usual form), bcc Nb and grey Sn.", "Our list of phases has no other structure of this formula, so none was compared.", "r²SCAN puts grey tin, the reference for Sn, about 0.1 eV per atom too far below white tin, the metal (against the real difference in Mehl et al., arXiv:2010.07168). So a metal's formation energy can be about 0.1 eV too high for each Sn atom, as our fit to measured intermetallics also finds, with a wide scatter. That changes its energy above the hull only where elemental Sn is a competing phase."], "structure": {"cell": {"a": 4.212, "b": 20.658, "c": 3.779}, "sites": [["Zr", "4c", 0, 0.1957, 0.25], ["Nb", "4c", 0, 0.5558, 0.25], ["Nb", "4c", 0, 0.9421, 0.25], ["Sn", "4c", 0, 0.3389, 0.25]], "relaxed_in": "r²SCAN", "before_relaxation": {"source": "a calculated one from the Alexandria database", "space_group": "Cmcm", "cell": {"a": 4.354, "b": 20.623, "c": 3.688}, "sites": [["Zr", "4c", 0, 0.1946, 0.25], ["Nb", "4c", 0, 0.5547, 0.25], ["Nb", "4c", 0, 0.9416, 0.25], ["Sn", "4c", 0, 0.3381, 0.25]]}}, "values": {"formation_energy_eV_per_atom": -0.299, "energy_above_hull_meV_per_atom": 50, "cohesive_energy_eV_per_atom": 5.75, "band_gap_eV": 0.0, "states_at_fermi_level_per_eV_per_atom": 0.8, "unenhanced_sommerfeld_coefficient_mJ_per_K2_per_mol_of_atoms": 1.89, "density_g_per_cm3": 7.99, "volume_Å3_per_atom": 20.55, "magnetic_order": "none", "formation_energy_with_spin_orbit_eV_per_atom": -0.301, "band_gap_with_spin_orbit_eV": 0.0, "states_at_fermi_level_with_spin_orbit_per_eV_per_atom": 0.8, "dimensions_of_bonding": 3, "is_polar": false, "nearest_neighbours_Å": {"Nb–Nb": 2.83, "Nb–Sn": 2.88, "Zr–Sn": 2.92}, "neighbours": {"Zr": "5 Sn (4 at 2.92 and 1 at 2.96 Å), 4 Nb (2 at 3.42 and 2 at 3.57 Å) and 6 Zr (4 at 3.61 and 2 at 3.78 Å)", "Nb1": "8 Nb (4 at 2.83, 2 at 2.98 and 2 at 3.16 Å), 2 Sn at 2.88 Å and 2 Zr at 3.57 Å", "Nb2": "8 Nb (4 at 2.83, 2 at 3.05 and 2 at 3.16 Å), 2 Sn at 3.00 Å and 2 Zr at 3.42 Å", "Sn": "4 Nb (2 at 2.88 and 2 at 3.00 Å) and 5 Zr (4 at 2.92 and 1 at 2.96 Å)"}, "shortest_distances_of_other_pairs_Å": {"Sn–Sn": 3.78}, "lowest_mixture_of_other_formulas": [{"formula": "ZrNbSn", "space_group": "I4/mmm", "share_of_atoms": 0.75, "formation_energy_eV_per_atom": -0.466, "structure_is_from": "Alexandria"}, {"formula": "Nb", "share_of_atoms": 0.25}], "energy_above_that_mixture_meV_per_atom": 50}, "notes_on_the_results": {"notes": ["No lower state came from starting with parallel or opposed spins."]}, "run_times": {"relaxation_and_ground_state": ["The learned potential PET-MAD, first guess at the structure, which DFT may not use (8 atoms): 15 s on 4 vCPUs (AMD EPYC).", "r²SCAN single point, 11 runs (8 atoms): from 6 s (200 k-points, light settings) to 25 s (243 k-points, spin-polarised, light settings) on 4 vCPUs (AMD EPYC), summing to 2.5 min.", "r²SCAN single point, 2 runs (16 atoms, spin-polarised, light settings): 15 s (135 k-points) and 17 s (100 k-points) on 16 vCPUs (AMD EPYC).", "r²SCAN relaxation (8 atoms, 224 k-points, 6 steps): 10 s on 16 vCPUs (AMD EPYC).", "r²SCAN single point with band energies (8 atoms, 288 k-points, bands at 239 k-points): 11 s on 16 vCPUs (AMD EPYC).", "r²SCAN single point with density of states (8 atoms, 140 k-points, 1,120-point k-mesh for the density of states): 8 s on 16 vCPUs (AMD EPYC).", "r²SCAN+SOC single point with density of states (8 atoms, 140 k-points, 1,120-point k-mesh for the density of states): 23 s on 16 vCPUs (AMD EPYC).", "Together these used 33 vCPU-minutes."]}}